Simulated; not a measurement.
{"formula": "CaMg8Al4", "space_group": "I4/mmm", "property": "orbital make-up of the electronic states", "method": {"name": "r²SCAN, with Löwdin's projections of the states", "program": "our DFT code", "known_error": "In our tests on 61 crystals, our DFT code and VASP agreed within 0.05 eV on a centre and 1 point on a share nine times in ten, but another choice of orbitals often changes a share by 10 to 60% of itself, and typically moves a centre by 0.1 eV, or by 0.3 for an early metal's d and 0.7 for a metal's p."}, "notes": ["Our DFT code projects the states on free atoms' orbitals, made orthogonal by Löwdin's method, and our own script averages over energy, so counts and shares are approximate.", "A shell's centre is the mean energy of the middle 80% of its filled states, over all its element's atoms, and its marks are the means around their 10% and 90% points. Its count includes its share of the bonds, so a formally empty shell has one too.", "Energies are from the Fermi level, and states are counted down to −17 eV. A shell may have gaps between its marks, so its centre is a mean and needn't be a level. Weight in a distant band can pull a mark far out, and the centre too.", "Densities of states are of both spins, and are converged to about 5%, except beside narrow peaks and in dips. Those at the Fermi level are averaged over about 0.1 eV, so beside a steep edge they take in its tail.", "The empty d shell of Ca is projected on for the shares, and not for the counts.", "The d shell of Ca is wide enough to take in part of the neighbours' states, so its weight at the Fermi level can be too high."], "caution": "Some of these results are doubtful; see the notes after them.", "structure": {"cell": {"a": 9.952, "c": 5.643}, "sites": [["Ca", "2a", 0, 0, 0], ["Mg", "8i", 0.3512, 0, 0], ["Mg", "8j", 0.2844, 0.5, 0], ["Al", "8f", 0.25, 0.25, 0.25]], "relaxed_in": "r²SCAN", "starting_structure": "a calculated one from the Alexandria database"}, "values": {"filled_shells": {"Al 3p": {"electrons_per_atom": 3.3, "centre_eV": -2.92, "lower_mark_eV": -5.8, "upper_mark_eV": -0.7}}, "states_at_the_fermi_level_per_eV_per_atom": 0.4, "mean_states_per_eV_per_atom_in_ranges_from_the_fermi_level": {"−1.5 to 0 eV": 0.38, "−0.3 to 0 eV": 0.36, "0 to 0.3 eV": 0.39, "0 to 1.5 eV": 0.43}, "shares_at_the_fermi_level_percent": {"Al 3p": 31, "Ca 3d": 9, "the rest": 60}, "states_at_the_fermi_level_per_eV_per_atom_of_its_element": {"Ca 3d": 0.48, "Al 3p": 0.4}}, "ground_state": {"method": "r²SCAN", "program": "our DFT code", "energy_above_hull_meV_per_atom": 22, "magnetic_order": "none"}, "notes_on_the_results": {"notes": ["Within 1.5 eV of the Fermi level the density of states, per eV and atom and averaged over about 0.1 eV, is highest (0.53) at +0.95 eV. Within 1.5 eV of the Fermi level it is lowest (0.34) at −1.30 eV.", "The rest of the states lies in shells that aren't named, such as most elements' outer s, or in no orbital, as between the atoms. At the Fermi level it is so large that the named shells are a poor description. Most metals' empty p shells aren't projected on, so their neighbours' counts and shares take in part of that weight."]}, "run_times": {"this_property": ["Our DFT code, r²SCAN single point with density of states, 2 runs (13 atoms, 7×7×7 k-mesh, 14×14×14 k-mesh for the density of states): 26 s each on 16 vCPUs (AMD EPYC).", "Of these, the runs added for the analysis of the shells (methods run: r²SCAN) used 6.9 vCPU-minutes.", "Of these, the runs added for the analysis of the Fermi level (methods run: r²SCAN) used 6.9 vCPU-minutes.", "A calculation may also rest on runs that weren't added for it."]}}